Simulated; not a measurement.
{"material": "amorphous Sr₀.₇Ta₀.₃O₁.₄₅ on 4H-SiC", "family": "amorphous insulators on GaN and silicon carbide", "design": {"channel": "4H-SiC", "host": "Sr", "guest": "Ta", "share": 0.3, "nitrogen": 0}, "what": "one periodic stack of amorphous Sr₀.₇Ta₀.₃O₁.₄₅ and 4H-SiC(0001), with two interfaces", "formula": "Sr28Ta12C120H24O70Si120", "method": "Quenched from the melt with the learned potential PET-MAD, and partly relaxed in r²SCAN with the channel's inner planes held. The barriers use this stack's line-up, HSE06 edges for the channel, and dielectric-dependent PBE0 edges for the vibrating glass. The channel is two mirrored halves, whose backs are capped with hydrogen and face each other across a gap.", "check_against_measurements": {"summary": "Barriers for holes were compared with 18 photoemission values from three groups, mostly of simple oxides on GaN. A change of insulator within one group's values was 0.63 eV off, against 1.03 eV for predicting no change, but among the metal oxides alone it was hardly better than predicting no change. Barriers for electrons failed the same check (1.6 eV off, no better than no change), and oxynitrides, the interface's own dipole and the other properties are unchecked.", "properties": {"barrier for holes": {"bar": "missed, with an error in a change of 0.63 eV, where 0.5 was allowed and predicting no change gives 1.03", "least_change_taken_as_resolved": "0.65 eV"}}, "failed": {"barrier for electrons": "an error in a change of 1.63 eV, against a bar of 0.50 and 1.60 for predicting no change"}}, "known_limit": "Against 12 measured cases on GaN and SiC, ten of this method's conduction edges were within about 0.8 eV, as often high as low. MgO's was about 3 eV too low, and that of an oxide of Al and Ti 1.5 eV too high. So a change in the barrier for electrons between insulators was no better than predicting none.", "caveats": ["By our own rule, a cell is partly crystallised if its cations' strongest Bragg peak is over half a perfect crystal's. Glassy ones have 0.15 to 0.4 of it, and some lie between.", "The hybrid's gaps of these glasses can miss those of real films by about 2 eV either way. Silica's is 9.9 eV against a measured 8.9 (Afanas'ev and Stesmans, 2000), and MgO's barriers on GaN are 2.3 eV for holes and 0.1 for electrons, against a measured 1.2 and 2.8 (Supardan and colleagues, 2019)."], "quench_ps": 13.8, "partly_crystallised": false, "strongest_bragg_peak_of_the_cations": 0.254, "barriers_ev": {"electrons": 0.484, "holes": 1.875}, "r2scan_gap_at_one_k_point_ev": 0.313, "largest_force_left_ev_angstrom": 0.198, "structure_from_learned_potential": {"lattice_angstrom": [[9.228, 5.328, 0.0], [-9.228, 5.328, 0.0], [0.0, 0.0, 50.363]], "sites_fractional": [["Si", 0.0009, 0.5061, 0.5466], ["Si", 0.1634, 0.8381, 0.5469], ["Si", 0.9874, 0.9952, 0.5462], ["Si", 0.1706, 0.3309, 0.5472], ["Si", 0.3295, 0.6681, 0.545], ["Si", 0.3365, 0.1683, 0.5447], ["Si", 0.5015, 0.5015, 0.5342], ["Si", 0.6587, 0.8315, 0.5448], ["Si", 0.5027, 0.0065, 0.5451], ["Si", 0.6745, 0.3375, 0.5437], ["Si", 0.8265, 0.6648, 0.5462], ["Si", 0.8367, 0.1722, 0.5458], ["C", 0.1653, 0.6711, 0.5327], ["C", 0.3338, 0.0023, 0.5324], ["C", 0.1655, 0.1638, 0.5335], ["C", 0.3324, 0.4997, 0.532], ["C", 0.4958, 0.8357, 0.5321], ["C", 0.503, 0.3337, 0.5314], ["C", 0.6664, 0.67, 0.5305], ["C", 0.8268, 0.0002, 0.5321], ["C", 0.6691, 0.1696, 0.5317], ["C", 0.835, 0.5035, 0.5319], ["C", 0.9948, 0.8322, 0.5331], ["C", 0.0061, 0.3383, 0.5335], ["Si", 0.166, 0.668, 0.4951], ["Si", 0.3326, 0.9995, 0.4948], ["Si", 0.1653, 0.1652, 0.4952], ["Si", 0.3314, 0.4998, 0.4936], ["Si", 0.4992, 0.8347, 0.4946], ["Si", 0.5005, 0.3321, 0.4932], ["Si", 0.6683, 0.6688, 0.4931], ["Si", 0.8321, 0.0004, 0.4948], ["Si", 0.6676, 0.1669, 0.4944], ["Si", 0.8348, 0.5009, 0.4946], ["Si", 0.9994, 0.8329, 0.4953], ["Si", 0.0011, 0.3341, 0.4954], ["C", 0.1667, 0.5, 0.4818], ["C", 0.3333, 0.8333, 0.4818], ["C", 0.1667, 1.0, 0.4818], ["C", 0.3333, 0.3333, 0.4818], ["C", 0.5, 0.6667, 0.4818], ["C", 0.5, 0.1667, 0.4818], ["C", 0.6667, 0.5, 0.4818], ["C", 0.8333, 0.8333, 0.4818], ["C", 0.6667, 1.0, 0.4818], ["C", 0.8333, 0.3333, 0.4818], ["C", 0.0, 0.6667, 0.4818], ["C", 0.0, 0.1667, 0.4818], ["Si", 0.1667, 0.5, 0.4441], ["Si", 0.3333, 0.8333, 0.4441], ["Si", 0.1667, 1.0, 0.4441], ["Si", 0.3333, 0.3333, 0.4441], ["Si", 0.5, 0.6667, 0.4441], ["Si", 0.5, 0.1667, 0.4441], ["Si", 0.6667, 0.5, 0.4441], ["Si", 0.8333, 0.8333, 0.4441], ["Si", 0.6667, 1.0, 0.4441], ["Si", 0.8333, 0.3333, 0.4441], ["Si", 0.0, 0.6667, 0.4441], ["Si", 0.0, 0.1667, 0.4441], ["C", 0.1667, 0.6667, 0.4316], ["C", 0.3333, 0.0, 0.4316], ["C", 0.1667, 0.1667, 0.4316], ["C", 0.3333, 0.5, 0.4316], ["C", 0.5, 0.8333, 0.4316], ["C", 0.5, 0.3333, 0.4316], ["C", 0.6667, 0.6667, 0.4316], ["C", 0.8333, 0.0, 0.4316], ["C", 0.6667, 0.1667, 0.4316], ["C", 0.8333, 0.5, 0.4316], ["C", 0.0, 0.8333, 0.4316], ["C", 0.0, 0.3333, 0.4316], ["Si", 0.1667, 0.6667, 0.3941], ["Si", 0.3333, 0.0, 0.3941], ["Si", 0.1667, 0.1667, 0.3941], ["Si", 0.3333, 0.5, 0.3941], ["Si", 0.5, 0.8333, 0.3941], ["Si", 0.5, 0.3333, 0.3941], ["Si", 0.6667, 0.6667, 0.3941], ["Si", 0.8333, 0.0, 0.3941], ["Si", 0.6667, 0.1667, 0.3941], ["Si", 0.8333, 0.5, 0.3941], ["Si", 0.0, 0.8333, 0.3941], ["Si", 0.0, 0.3333, 0.3941], ["C", 1.0, 0.5, 0.3818], ["C", 0.1667, 0.8333, 0.3818], ["C", 0.0, 0.0, 0.3818], ["C", 0.1667, 0.3333, 0.3818], ["C", 0.3333, 0.6667, 0.3818], ["C", 0.3333, 0.1667, 0.3818], ["C", 0.5, 0.5, 0.3818], ["C", 0.6667, 0.8333, 0.3818], ["C", 0.5, 1.0, 0.3818], ["C", 0.6667, 0.3333, 0.3818], ["C", 0.8333, 0.6667, 0.3818], ["C", 0.8333, 0.1667, 0.3818], ["Si", 1.0, 0.5, 0.3442], ["Si", 0.1667, 0.8333, 0.3442], ["Si", 0.0, 0.0, 0.3442], ["Si", 0.1667, 0.3333, 0.3442], ["Si", 0.3333, 0.6667, 0.3442], ["Si", 0.3333, 0.1667, 0.3442], ["Si", 0.5, 0.5, 0.3442], ["Si", 0.6667, 0.8333, 0.3442], ["Si", 0.5, 1.0, 0.3442], ["Si", 0.6667, 0.3333, 0.3442], ["Si", 0.8333, 0.6667, 0.3442], ["Si", 0.8333, 0.1667, 0.3442], ["C", 0.1667, 0.6667, 0.3316], ["C", 0.3333, 0.0, 0.3316], ["C", 0.1667, 0.1667, 0.3316], ["C", 0.3333, 0.5, 0.3316], ["C", 0.5, 0.8333, 0.3316], ["C", 0.5, 0.3333, 0.3316], ["C", 0.6667, 0.6667, 0.3316], ["C", 0.8333, 0.0, 0.3316], ["C", 0.6667, 0.1667, 0.3316], ["C", 0.8333, 0.5, 0.3316], ["C", 0.0, 0.8333, 0.3316], ["C", 0.0, 0.3333, 0.3316], ["H", 0.1667, 0.6667, 0.3104], ["H", 0.3333, 0.0, 0.3104], ["H", 0.1667, 0.1667, 0.3104], ["H", 0.3333, 0.5, 0.3104], ["H", 0.5, 0.8333, 0.3104], ["H", 0.5, 0.3333, 0.3104], ["H", 0.6667, 0.6667, 0.3104], ["H", 0.8333, 0.0, 0.3104], ["H", 0.6667, 0.1667, 0.3104], ["H", 0.8333, 0.5, 0.3104], ["H", 0.0, 0.8333, 0.3104], ["H", 0.0, 0.3333, 0.3104], ["Si", 0.0064, 0.5032, 0.0002], ["Si", 0.1688, 0.8324, 0.0004], ["Si", 0.0018, 0.0064, 0.9996], ["Si", 0.171, 0.3385, 0.9996], ["Si", 0.3376, 0.6688, 0.9999], ["Si", 0.3321, 0.166, 0.0005], ["Si", 0.4982, 0.4991, 0.0008], ["Si", 0.6755, 0.8359, 0.9983], ["Si", 0.4991, 0.0029, 0.9989], ["Si", 0.6659, 0.336, 0.9981], ["Si", 0.8335, 0.6653, 0.0067], ["Si", 0.8351, 0.1675, 0.9975], ["C", 0.1708, 0.6688, 0.0129], ["C", 0.3323, 0.9992, 0.0129], ["C", 0.1683, 0.17, 0.0126], ["C", 0.3353, 0.5034, 0.0133], ["C", 0.5051, 0.8364, 0.011], ["C", 0.4999, 0.3332, 0.0123], ["C", 0.6668, 0.6661, 0.013], ["C", 0.8353, 0.0027, 0.0124], ["C", 0.6674, 0.1689, 0.0111], ["C", 0.8364, 0.4995, 0.0127], ["C", 0.0016, 0.8354, 0.0122], ["C", 0.0013, 0.3346, 0.0118], ["Si", 0.168, 0.667, 0.0501], ["Si", 0.3336, 0.9998, 0.05], ["Si", 0.1667, 0.1677, 0.0499], ["Si", 0.3332, 0.5003, 0.0502], ["Si", 0.5014, 0.8345, 0.0492], ["Si", 0.4996, 0.3327, 0.0498], ["Si", 0.6661, 0.6668, 0.0507], ["Si", 0.8334, 0.0013, 0.0495], ["Si", 0.6667, 0.1667, 0.049], ["Si", 0.8336, 0.4987, 0.0505], ["Si", 0.0008, 0.8344, 0.0506], ["Si", 0.0001, 0.333, 0.0494], ["C", 0.1667, 0.5, 0.0624], ["C", 0.3333, 0.8333, 0.0624], ["C", 0.1667, 1.0, 0.0624], ["C", 0.3333, 0.3333, 0.0624], ["C", 0.5, 0.6667, 0.0624], ["C", 0.5, 0.1667, 0.0624], ["C", 0.6667, 0.5, 0.0624], ["C", 0.8333, 0.8333, 0.0624], ["C", 0.6667, 1.0, 0.0624], ["C", 0.8333, 0.3333, 0.0624], ["C", 0.0, 0.6667, 0.0624], ["C", 0.0, 0.1667, 0.0624], ["Si", 0.1667, 0.5, 0.1], ["Si", 0.3333, 0.8333, 0.1], ["Si", 0.1667, 1.0, 0.1], ["Si", 0.3333, 0.3333, 0.1], ["Si", 0.5, 0.6667, 0.1], ["Si", 0.5, 0.1667, 0.1], ["Si", 0.6667, 0.5, 0.1], ["Si", 0.8333, 0.8333, 0.1], ["Si", 0.6667, 1.0, 0.1], ["Si", 0.8333, 0.3333, 0.1], ["Si", 0.0, 0.6667, 0.1], ["Si", 0.0, 0.1667, 0.1], ["C", 0.1667, 0.6667, 0.1125], ["C", 0.3333, 0.0, 0.1125], ["C", 0.1667, 0.1667, 0.1125], ["C", 0.3333, 0.5, 0.1125], ["C", 0.5, 0.8333, 0.1125], ["C", 0.5, 0.3333, 0.1125], ["C", 0.6667, 0.6667, 0.1125], ["C", 0.8333, 0.0, 0.1125], ["C", 0.6667, 0.1667, 0.1125], ["C", 0.8333, 0.5, 0.1125], ["C", 0.0, 0.8333, 0.1125], ["C", 0.0, 0.3333, 0.1125], ["Si", 0.1667, 0.6667, 0.15], ["Si", 0.3333, 0.0, 0.15], ["Si", 0.1667, 0.1667, 0.15], ["Si", 0.3333, 0.5, 0.15], ["Si", 0.5, 0.8333, 0.15], ["Si", 0.5, 0.3333, 0.15], ["Si", 0.6667, 0.6667, 0.15], ["Si", 0.8333, 0.0, 0.15], ["Si", 0.6667, 0.1667, 0.15], ["Si", 0.8333, 0.5, 0.15], ["Si", 0.0, 0.8333, 0.15], ["Si", 0.0, 0.3333, 0.15], ["C", 1.0, 0.5, 0.1624], ["C", 0.1667, 0.8333, 0.1624], ["C", 0.0, 0.0, 0.1624], ["C", 0.1667, 0.3333, 0.1624], ["C", 0.3333, 0.6667, 0.1624], ["C", 0.3333, 0.1667, 0.1624], ["C", 0.5, 0.5, 0.1624], ["C", 0.6667, 0.8333, 0.1624], ["C", 0.5, 1.0, 0.1624], ["C", 0.6667, 0.3333, 0.1624], ["C", 0.8333, 0.6667, 0.1624], ["C", 0.8333, 0.1667, 0.1624], ["Si", 1.0, 0.5, 0.2], ["Si", 0.1667, 0.8333, 0.2], ["Si", 0.0, 0.0, 0.2], ["Si", 0.1667, 0.3333, 0.2], ["Si", 0.3333, 0.6667, 0.2], ["Si", 0.3333, 0.1667, 0.2], ["Si", 0.5, 0.5, 0.2], ["Si", 0.6667, 0.8333, 0.2], ["Si", 0.5, 1.0, 0.2], ["Si", 0.6667, 0.3333, 0.2], ["Si", 0.8333, 0.6667, 0.2], ["Si", 0.8333, 0.1667, 0.2], ["C", 0.1667, 0.6667, 0.2125], ["C", 0.3333, 0.0, 0.2125], ["C", 0.1667, 0.1667, 0.2125], ["C", 0.3333, 0.5, 0.2125], ["C", 0.5, 0.8333, 0.2125], ["C", 0.5, 0.3333, 0.2125], ["C", 0.6667, 0.6667, 0.2125], ["C", 0.8333, 0.0, 0.2125], ["C", 0.6667, 0.1667, 0.2125], ["C", 0.8333, 0.5, 0.2125], ["C", 0.0, 0.8333, 0.2125], ["C", 0.0, 0.3333, 0.2125], ["H", 0.1667, 0.6667, 0.2337], ["H", 0.3333, 0.0, 0.2337], ["H", 0.1667, 0.1667, 0.2337], ["H", 0.3333, 0.5, 0.2337], ["H", 0.5, 0.8333, 0.2337], ["H", 0.5, 0.3333, 0.2337], ["H", 0.6667, 0.6667, 0.2337], ["H", 0.8333, 0.0, 0.2337], ["H", 0.6667, 0.1667, 0.2337], ["H", 0.8333, 0.5, 0.2337], ["H", 0.0, 0.8333, 0.2337], ["H", 0.0, 0.3333, 0.2337], ["Ta", 0.0145, 0.7923, 0.8194], ["Sr", 0.3296, 0.5927, 0.7314], ["O", 0.6718, 0.3337, 0.5764], ["O", 0.2184, 0.2646, 0.8177], ["O", 0.6928, 0.8254, 0.967], ["O", 0.8578, 0.245, 0.8518], ["O", 0.199, 0.4753, 0.8504], ["O", 0.7101, 0.8772, 0.679], ["Ta", 0.4753, 0.1105, 0.6597], ["O", 0.8827, 0.8517, 0.8273], ["O", 0.2377, 0.7127, 0.7853], ["Sr", 0.0819, 0.1743, 0.9324], ["O", 0.6913, 0.0238, 0.8042], ["Sr", 0.8552, 0.5627, 0.6131], ["O", 0.5196, 0.0561, 0.8615], ["O", 0.413, 0.0167, 0.788], ["Sr", 0.2435, 0.4982, 0.7957], ["O", 0.7675, 0.6652, 0.7703], ["O", 0.7785, 0.4672, 0.7319], ["O", 0.2016, 0.3508, 0.7532], ["O", 0.019, 0.523, 0.9679], ["Ta", 0.1608, 0.6598, 0.9401], ["Sr", 0.4581, 0.8716, 0.8204], ["Ta", 0.3161, 0.8756, 0.7606], ["O", 0.1579, 0.9834, 0.9234], ["O", 0.9574, 0.0572, 0.6384], ["O", 0.4776, 0.0016, 0.9665], ["Sr", 0.6353, 0.5767, 0.8149], ["O", 0.1689, 0.8557, 0.579], ["O", 0.3237, 0.65, 0.5767], ["Sr", 0.6631, 0.1962, 0.7786], ["O", 0.6765, 0.3599, 0.9668], ["O", 0.561, 0.5856, 0.7249], ["O", 0.2948, 0.0203, 0.7408], ["O", 0.9823, 0.0892, 0.7713], ["O", 0.3969, 0.922, 0.673], ["O", 0.5375, 0.3734, 0.7728], ["O", 0.0016, 0.6306, 0.9209], ["Ta", 0.3312, 0.024, 0.9412], ["Ta", 0.6497, 0.5156, 0.7476], ["Sr", 0.9975, 0.5177, 0.8589], ["O", 0.4485, 0.6703, 0.6336], ["O", 0.4963, 0.6722, 0.801], ["Ta", 0.8878, 0.9171, 0.6653], ["O", 0.5122, 0.0262, 0.578], ["Sr", 0.0278, 0.3615, 0.6064], ["O", 0.8464, 0.736, 0.6532], ["O", 0.3313, 0.6635, 0.9669], ["O", 0.4736, 0.8636, 0.7459], ["O", 0.9034, 0.5901, 0.8179], ["Sr", 0.6246, 0.002, 0.7073], ["Sr", 0.194, 0.9098, 0.7012], ["O", 0.9936, 0.5143, 0.5787], ["Sr", 0.1534, 0.0654, 0.6049], ["Sr", 0.1959, 0.2616, 0.6948], ["O", 0.1971, 0.3349, 0.5793], ["Sr", 0.5823, 0.8977, 0.9343], ["O", 0.7887, 0.6476, 0.5772], ["O", 0.471, 0.4354, 0.8557], ["O", 0.6407, 0.2001, 0.6819], ["O", 0.6242, 0.1503, 0.6281], ["Sr", 0.5403, 0.4069, 0.9003], ["O", 0.7458, 0.1083, 0.9052], ["O", 0.7709, 0.1144, 0.7456], ["Sr", 0.5589, 0.6055, 0.6696], ["O", 0.7427, 0.365, 0.8875], ["Ta", 0.7043, 0.1821, 0.8752], ["O", 0.9606, 0.3608, 0.7762], ["Ta", 0.2697, 0.346, 0.8514], ["O", 0.1033, 0.8705, 0.7873], ["O", 0.3262, 0.1494, 0.9682], ["O", 0.3696, 0.1889, 0.5772], ["Ta", 0.5301, 0.2112, 0.602], ["O", 0.1946, 0.5199, 0.9244], ["Sr", 0.6974, 0.8729, 0.7701], ["O", 0.3604, 0.0625, 0.6253], ["O", 0.0103, 0.4987, 0.647], ["O", 0.3211, 0.5144, 0.6879], ["O", 0.1767, 0.7262, 0.7326], ["O", 0.0246, 0.9891, 0.6921], ["Sr", 0.9231, 0.7903, 0.9449], ["O", 0.4581, 0.1456, 0.9161], ["Sr", 0.9215, 0.1026, 0.8199], ["Ta", 0.3644, 0.5093, 0.9416], ["O", 0.1883, 0.3537, 0.9677], ["O", 0.5163, 0.64, 0.9208], ["O", 0.3135, 0.8391, 0.9251], ["O", 0.8419, 0.1843, 0.5778], ["O", 0.3572, 0.1666, 0.6769], ["Sr", 0.259, 0.6449, 0.6604], ["O", 0.1371, 0.8119, 0.8481], ["O", 0.5579, 0.3722, 0.6219], ["O", 0.1855, 0.193, 0.8749], ["O", 0.1628, 0.8229, 0.9674], ["O", 0.6327, 0.8036, 0.5762], ["Sr", 0.2514, 0.1546, 0.7746], ["O", 0.9996, 0.2916, 0.7138], ["O", 0.3276, 0.3464, 0.9233], ["O", 0.0082, 0.004, 0.9681], ["Sr", 0.8789, 0.3989, 0.6887], ["Sr", 0.9847, 0.6023, 0.765], ["Sr", 0.7466, 0.9887, 0.6057], ["O", 0.8404, 0.1692, 0.9656], ["Sr", 0.2742, 0.0128, 0.8777], ["O", 0.9617, 0.9909, 0.5777], ["Ta", 0.9797, 0.2389, 0.7512], ["Sr", 0.8237, 0.3366, 0.9364], ["O", 0.4915, 0.5075, 0.969], ["Sr", 0.3432, 0.8304, 0.6045], ["Sr", 0.4769, 0.5617, 0.5955]]}, "structure_after_r2scan": {"lattice_angstrom": [[9.228, 5.328, 0.0], [-9.228, 5.328, 0.0], [0.0, 0.0, 50.363]], "sites_fractional": [["Si", 0.0003, 0.5027, 0.5456], ["Si", 0.1654, 0.8329, 0.5463], ["Si", 0.9915, 0.9976, 0.5455], ["Si", 0.1739, 0.3313, 0.5455], ["Si", 0.3295, 0.6647, 0.5441], ["Si", 0.3327, 0.1643, 0.5448], ["Si", 0.5012, 0.5001, 0.534], ["Si", 0.6582, 0.8304, 0.5448], ["Si", 0.5017, 0.0045, 0.5447], ["Si", 0.6719, 0.3346, 0.5435], ["Si", 0.8286, 0.664, 0.5463], ["Si", 0.8368, 0.1704, 0.5456], ["C", 0.1651, 0.6676, 0.5321], ["C", 0.333, 0.0001, 0.5323], ["C", 0.1657, 0.1627, 0.5325], ["C", 0.3336, 0.4996, 0.5305], ["C", 0.4958, 0.8344, 0.532], ["C", 0.5006, 0.3313, 0.5317], ["C", 0.6671, 0.6686, 0.5309], ["C", 0.8276, 0.9986, 0.5322], ["C", 0.669, 0.1682, 0.5317], ["C", 0.8336, 0.5013, 0.532], ["C", 0.997, 0.8317, 0.5334], ["C", 0.0057, 0.336, 0.533], ["Si", 0.1661, 0.6674, 0.4948], ["Si", 0.3323, 0.9991, 0.4948], ["Si", 0.1656, 0.1648, 0.4948], ["Si", 0.332, 0.5, 0.4931], ["Si", 0.4991, 0.8345, 0.4946], ["Si", 0.4999, 0.3314, 0.4932], ["Si", 0.6683, 0.6686, 0.4933], ["Si", 0.8319, 0.0, 0.4948], ["Si", 0.6679, 0.1667, 0.4945], ["Si", 0.8344, 0.5005, 0.4946], ["Si", 0.9997, 0.8326, 0.4954], ["Si", 0.001, 0.3335, 0.4952], ["C", 0.1667, 0.5, 0.4818], ["C", 0.3333, 0.8333, 0.4818], ["C", 0.1667, 1.0, 0.4818], ["C", 0.3333, 0.3333, 0.4818], ["C", 0.5, 0.6667, 0.4818], ["C", 0.5, 0.1667, 0.4818], ["C", 0.6667, 0.5, 0.4818], ["C", 0.8333, 0.8333, 0.4818], ["C", 0.6667, 1.0, 0.4818], ["C", 0.8333, 0.3333, 0.4818], ["C", 0.0, 0.6667, 0.4818], ["C", 0.0, 0.1667, 0.4818], ["Si", 0.1667, 0.5, 0.4441], ["Si", 0.3333, 0.8333, 0.4441], ["Si", 0.1667, 1.0, 0.4441], ["Si", 0.3333, 0.3333, 0.4441], ["Si", 0.5, 0.6667, 0.4441], ["Si", 0.5, 0.1667, 0.4441], ["Si", 0.6667, 0.5, 0.4441], ["Si", 0.8333, 0.8333, 0.4441], ["Si", 0.6667, 1.0, 0.4441], ["Si", 0.8333, 0.3333, 0.4441], ["Si", 0.0, 0.6667, 0.4441], ["Si", 0.0, 0.1667, 0.4441], ["C", 0.1667, 0.6667, 0.4316], ["C", 0.3333, 0.0, 0.4316], ["C", 0.1667, 0.1667, 0.4316], ["C", 0.3333, 0.5, 0.4316], ["C", 0.5, 0.8333, 0.4316], ["C", 0.5, 0.3333, 0.4316], ["C", 0.6667, 0.6667, 0.4316], ["C", 0.8333, 0.0, 0.4316], ["C", 0.6667, 0.1667, 0.4316], ["C", 0.8333, 0.5, 0.4316], ["C", 0.0, 0.8333, 0.4316], ["C", 0.0, 0.3333, 0.4316], ["Si", 0.1667, 0.6667, 0.3941], ["Si", 0.3333, 0.0, 0.3941], ["Si", 0.1667, 0.1667, 0.3941], ["Si", 0.3333, 0.5, 0.3941], ["Si", 0.5, 0.8333, 0.3941], ["Si", 0.5, 0.3333, 0.3941], ["Si", 0.6667, 0.6667, 0.3941], ["Si", 0.8333, 0.0, 0.3941], ["Si", 0.6667, 0.1667, 0.3941], ["Si", 0.8333, 0.5, 0.3941], ["Si", 0.0, 0.8333, 0.3941], ["Si", 0.0, 0.3333, 0.3941], ["C", 1.0, 0.5, 0.3818], ["C", 0.1667, 0.8333, 0.3818], ["C", 0.0, 0.0, 0.3818], ["C", 0.1667, 0.3333, 0.3818], ["C", 0.3333, 0.6667, 0.3818], ["C", 0.3333, 0.1667, 0.3818], ["C", 0.5, 0.5, 0.3818], ["C", 0.6667, 0.8333, 0.3818], ["C", 0.5, 1.0, 0.3818], ["C", 0.6667, 0.3333, 0.3818], ["C", 0.8333, 0.6667, 0.3818], ["C", 0.8333, 0.1667, 0.3818], ["Si", 1.0, 0.5, 0.3442], ["Si", 0.1667, 0.8333, 0.3442], ["Si", 0.0, 0.0, 0.3442], ["Si", 0.1667, 0.3333, 0.3442], ["Si", 0.3333, 0.6667, 0.3442], ["Si", 0.3333, 0.1667, 0.3442], ["Si", 0.5, 0.5, 0.3442], ["Si", 0.6667, 0.8333, 0.3442], ["Si", 0.5, 1.0, 0.3442], ["Si", 0.6667, 0.3333, 0.3442], ["Si", 0.8333, 0.6667, 0.3442], ["Si", 0.8333, 0.1667, 0.3442], ["C", 0.1667, 0.6667, 0.3316], ["C", 0.3333, 0.0, 0.3316], ["C", 0.1667, 0.1667, 0.3316], ["C", 0.3333, 0.5, 0.3316], ["C", 0.5, 0.8333, 0.3316], ["C", 0.5, 0.3333, 0.3316], ["C", 0.6667, 0.6667, 0.3316], ["C", 0.8333, 0.0, 0.3316], ["C", 0.6667, 0.1667, 0.3316], ["C", 0.8333, 0.5, 0.3316], ["C", 0.0, 0.8333, 0.3316], ["C", 0.0, 0.3333, 0.3316], ["H", 0.1667, 0.6667, 0.3104], ["H", 0.3333, 0.0, 0.3104], ["H", 0.1667, 0.1667, 0.3104], ["H", 0.3333, 0.5, 0.3104], ["H", 0.5, 0.8333, 0.3104], ["H", 0.5, 0.3333, 0.3104], ["H", 0.6667, 0.6667, 0.3104], ["H", 0.8333, 0.0, 0.3104], ["H", 0.6667, 0.1667, 0.3104], ["H", 0.8333, 0.5, 0.3104], ["H", 0.0, 0.8333, 0.3104], ["H", 0.0, 0.3333, 0.3104], ["Si", 0.0041, 0.5008, 0.0006], ["Si", 0.1667, 0.8297, 0.0005], ["Si", 0.9996, 0.0032, 0.0], ["Si", 0.1681, 0.3355, 0.9996], ["Si", 0.3346, 0.6658, 0.9993], ["Si", 0.3304, 0.1643, 0.0002], ["Si", 0.4947, 0.4954, 0.9997], ["Si", 0.6741, 0.8339, 0.998], ["Si", 0.4965, 0.0003, 0.9985], ["Si", 0.6644, 0.3348, 0.9976], ["Si", 0.831, 0.6627, 0.0085], ["Si", 0.8342, 0.1653, 0.9977], ["C", 0.1692, 0.6668, 0.0128], ["C", 0.3306, 0.9977, 0.0126], ["C", 0.1667, 0.1679, 0.0125], ["C", 0.3335, 0.5012, 0.0128], ["C", 0.5031, 0.8341, 0.0104], ["C", 0.4985, 0.3317, 0.0118], ["C", 0.6636, 0.6629, 0.0125], ["C", 0.8334, 0.0003, 0.0124], ["C", 0.6658, 0.1671, 0.0105], ["C", 0.8341, 0.4971, 0.0126], ["C", 0.9996, 0.8324, 0.0123], ["C", 0.9996, 0.3326, 0.012], ["Si", 0.1681, 0.6667, 0.0501], ["Si", 0.3333, 0.9995, 0.0499], ["Si", 0.1665, 0.1676, 0.0498], ["Si", 0.3329, 0.4999, 0.0499], ["Si", 0.5011, 0.8341, 0.0489], ["Si", 0.4992, 0.3323, 0.0495], ["Si", 0.665, 0.666, 0.0507], ["Si", 0.8329, 0.0009, 0.0495], ["Si", 0.6661, 0.1663, 0.0487], ["Si", 0.8331, 0.4982, 0.0508], ["Si", 0.0005, 0.8339, 0.0509], ["Si", 0.0, 0.3327, 0.0495], ["C", 0.1667, 0.5, 0.0624], ["C", 0.3333, 0.8333, 0.0624], ["C", 0.1667, 1.0, 0.0624], ["C", 0.3333, 0.3333, 0.0624], ["C", 0.5, 0.6667, 0.0624], ["C", 0.5, 0.1667, 0.0624], ["C", 0.6667, 0.5, 0.0624], ["C", 0.8333, 0.8333, 0.0624], ["C", 0.6667, 1.0, 0.0624], ["C", 0.8333, 0.3333, 0.0624], ["C", 0.0, 0.6667, 0.0624], ["C", 0.0, 0.1667, 0.0624], ["Si", 0.1667, 0.5, 0.1], ["Si", 0.3333, 0.8333, 0.1], ["Si", 0.1667, 1.0, 0.1], ["Si", 0.3333, 0.3333, 0.1], ["Si", 0.5, 0.6667, 0.1], ["Si", 0.5, 0.1667, 0.1], ["Si", 0.6667, 0.5, 0.1], ["Si", 0.8333, 0.8333, 0.1], ["Si", 0.6667, 1.0, 0.1], ["Si", 0.8333, 0.3333, 0.1], ["Si", 0.0, 0.6667, 0.1], ["Si", 0.0, 0.1667, 0.1], ["C", 0.1667, 0.6667, 0.1125], ["C", 0.3333, 0.0, 0.1125], ["C", 0.1667, 0.1667, 0.1125], ["C", 0.3333, 0.5, 0.1125], ["C", 0.5, 0.8333, 0.1125], ["C", 0.5, 0.3333, 0.1125], ["C", 0.6667, 0.6667, 0.1125], ["C", 0.8333, 0.0, 0.1125], ["C", 0.6667, 0.1667, 0.1125], ["C", 0.8333, 0.5, 0.1125], ["C", 0.0, 0.8333, 0.1125], ["C", 0.0, 0.3333, 0.1125], ["Si", 0.1667, 0.6667, 0.15], ["Si", 0.3333, 0.0, 0.15], ["Si", 0.1667, 0.1667, 0.15], ["Si", 0.3333, 0.5, 0.15], ["Si", 0.5, 0.8333, 0.15], ["Si", 0.5, 0.3333, 0.15], ["Si", 0.6667, 0.6667, 0.15], ["Si", 0.8333, 0.0, 0.15], ["Si", 0.6667, 0.1667, 0.15], ["Si", 0.8333, 0.5, 0.15], ["Si", 0.0, 0.8333, 0.15], ["Si", 0.0, 0.3333, 0.15], ["C", 1.0, 0.5, 0.1624], ["C", 0.1667, 0.8333, 0.1624], ["C", 0.0, 0.0, 0.1624], ["C", 0.1667, 0.3333, 0.1624], ["C", 0.3333, 0.6667, 0.1624], ["C", 0.3333, 0.1667, 0.1624], ["C", 0.5, 0.5, 0.1624], ["C", 0.6667, 0.8333, 0.1624], ["C", 0.5, 1.0, 0.1624], ["C", 0.6667, 0.3333, 0.1624], ["C", 0.8333, 0.6667, 0.1624], ["C", 0.8333, 0.1667, 0.1624], ["Si", 1.0, 0.5, 0.2], ["Si", 0.1667, 0.8333, 0.2], ["Si", 0.0, 0.0, 0.2], ["Si", 0.1667, 0.3333, 0.2], ["Si", 0.3333, 0.6667, 0.2], ["Si", 0.3333, 0.1667, 0.2], ["Si", 0.5, 0.5, 0.2], ["Si", 0.6667, 0.8333, 0.2], ["Si", 0.5, 1.0, 0.2], ["Si", 0.6667, 0.3333, 0.2], ["Si", 0.8333, 0.6667, 0.2], ["Si", 0.8333, 0.1667, 0.2], ["C", 0.1667, 0.6667, 0.2125], ["C", 0.3333, 0.0, 0.2125], ["C", 0.1667, 0.1667, 0.2125], ["C", 0.3333, 0.5, 0.2125], ["C", 0.5, 0.8333, 0.2125], ["C", 0.5, 0.3333, 0.2125], ["C", 0.6667, 0.6667, 0.2125], ["C", 0.8333, 0.0, 0.2125], ["C", 0.6667, 0.1667, 0.2125], ["C", 0.8333, 0.5, 0.2125], ["C", 0.0, 0.8333, 0.2125], ["C", 0.0, 0.3333, 0.2125], ["H", 0.1667, 0.6667, 0.2337], ["H", 0.3333, 0.0, 0.2337], ["H", 0.1667, 0.1667, 0.2337], ["H", 0.3333, 0.5, 0.2337], ["H", 0.5, 0.8333, 0.2337], ["H", 0.5, 0.3333, 0.2337], ["H", 0.6667, 0.6667, 0.2337], ["H", 0.8333, 0.0, 0.2337], ["H", 0.6667, 0.1667, 0.2337], ["H", 0.8333, 0.5, 0.2337], ["H", 0.0, 0.8333, 0.2337], ["H", 0.0, 0.3333, 0.2337], ["Ta", 0.0017, 0.7299, 0.821], ["Sr", 0.3579, 0.5349, 0.7279], ["O", 0.662, 0.3276, 0.5763], ["O", 0.3123, 0.2651, 0.8124], ["O", 0.6921, 0.8206, 0.9666], ["O", 0.8482, 0.1995, 0.8523], ["O", 0.1903, 0.403, 0.8431], ["O", 0.6996, 0.8053, 0.6813], ["Ta", 0.4855, 0.0749, 0.659], ["O", 0.8632, 0.7819, 0.8278], ["O", 0.2526, 0.6631, 0.7818], ["Sr", 0.0576, 0.1619, 0.9345], ["O", 0.6997, 0.9634, 0.8096], ["Sr", 0.8401, 0.5263, 0.6113], ["O", 0.5176, 0.0152, 0.8636], ["O", 0.4389, 0.9552, 0.785], ["Sr", 0.2505, 0.4427, 0.7921], ["O", 0.7649, 0.6045, 0.767], ["O", 0.8061, 0.4204, 0.7296], ["O", 0.2025, 0.2841, 0.7474], ["O", 0.0126, 0.5168, 0.9683], ["Ta", 0.1493, 0.6529, 0.9405], ["Sr", 0.4592, 0.8081, 0.8203], ["Ta", 0.3478, 0.8186, 0.7565], ["O", 0.1473, 0.9757, 0.9235], ["O", 0.9395, 0.9769, 0.6398], ["O", 0.4711, 0.9955, 0.9661], ["Sr", 0.6179, 0.4945, 0.8122], ["O", 0.1748, 0.84, 0.5786], ["O", 0.3236, 0.6415, 0.5756], ["Sr", 0.6863, 0.1503, 0.7855], ["O", 0.6769, 0.3609, 0.9661], ["O", 0.5551, 0.4828, 0.7209], ["O", 0.3066, 0.9559, 0.7396], ["O", 0.0002, 0.0517, 0.7763], ["O", 0.3975, 0.8775, 0.6664], ["O", 0.5582, 0.3033, 0.7712], ["O", 0.9877, 0.6254, 0.9224], ["Ta", 0.3183, 0.0151, 0.9417], ["Ta", 0.6613, 0.445, 0.7451], ["Sr", 0.0045, 0.4645, 0.8568], ["O", 0.4396, 0.6161, 0.6326], ["O", 0.5021, 0.6184, 0.7993], ["Ta", 0.8728, 0.8386, 0.6668], ["O", 0.5086, 0.023, 0.5775], ["Sr", 0.0481, 0.3651, 0.6035], ["O", 0.8283, 0.6593, 0.6535], ["O", 0.3236, 0.6572, 0.9661], ["O", 0.5012, 0.8023, 0.7417], ["O", 0.9013, 0.5287, 0.8162], ["Sr", 0.6783, 0.9806, 0.7086], ["Sr", 0.2073, 0.8567, 0.699], ["O", 0.9929, 0.5079, 0.5776], ["Sr", 0.1373, 0.0038, 0.606], ["Sr", 0.1887, 0.1934, 0.6972], ["O", 0.2119, 0.3409, 0.5768], ["Sr", 0.5669, 0.8817, 0.935], ["O", 0.7962, 0.6489, 0.5777], ["O", 0.4767, 0.394, 0.8601], ["O", 0.6526, 0.1516, 0.6809], ["O", 0.6273, 0.1422, 0.6269], ["Sr", 0.5419, 0.3852, 0.9051], ["O", 0.7549, 0.0824, 0.9069], ["O", 0.7752, 0.0563, 0.7523], ["Sr", 0.5403, 0.5134, 0.6636], ["O", 0.7401, 0.3315, 0.8877], ["Ta", 0.7012, 0.1467, 0.8768], ["O", 0.9832, 0.3267, 0.7736], ["Ta", 0.2868, 0.2969, 0.8474], ["O", 0.0999, 0.8211, 0.7907], ["O", 0.3235, 0.149, 0.9677], ["O", 0.3573, 0.1739, 0.5777], ["Ta", 0.5201, 0.1959, 0.6018], ["O", 0.1779, 0.5106, 0.9238], ["Sr", 0.7141, 0.8196, 0.7742], ["O", 0.3625, 0.0449, 0.6253], ["O", 0.0201, 0.4682, 0.6463], ["O", 0.3071, 0.4398, 0.6856], ["O", 0.2022, 0.671, 0.7291], ["O", 0.0189, 0.911, 0.6924], ["Sr", 0.9088, 0.7834, 0.9449], ["O", 0.4486, 0.1281, 0.9161], ["Sr", 0.9251, 0.041, 0.8262], ["Ta", 0.348, 0.4958, 0.9406], ["O", 0.1811, 0.3477, 0.9674], ["O", 0.4986, 0.6311, 0.9204], ["O", 0.3006, 0.8297, 0.9242], ["O", 0.8436, 0.1814, 0.5776], ["O", 0.368, 0.1238, 0.6785], ["Sr", 0.2664, 0.6, 0.6612], ["O", 0.1226, 0.7462, 0.8498], ["O", 0.5499, 0.3585, 0.6221], ["O", 0.1704, 0.114, 0.8615], ["O", 0.1587, 0.8189, 0.9674], ["O", 0.6322, 0.8044, 0.5764], ["Sr", 0.2662, 0.0898, 0.7743], ["O", 0.9638, 0.1892, 0.7134], ["O", 0.3065, 0.3355, 0.9204], ["O", 0.0047, 0.9953, 0.9685], ["Sr", 0.8928, 0.3543, 0.6868], ["Sr", 0.004, 0.5669, 0.7632], ["Sr", 0.7719, 0.9844, 0.6053], ["O", 0.8437, 0.1658, 0.9658], ["Sr", 0.2662, 0.9567, 0.8787], ["O", 0.9754, 0.0021, 0.5772], ["Ta", 0.9844, 0.1823, 0.7523], ["Sr", 0.8239, 0.3286, 0.9368], ["O", 0.4822, 0.4971, 0.9675], ["Sr", 0.3578, 0.8174, 0.6048], ["Sr", 0.4779, 0.5442, 0.5925]]}, "definitions": "The barrier for holes is the channel's valence edge less the insulator's, and that for electrons is the insulator's conduction edge less the channel's. By our own rule, the glass's valence edge passes over one filled level for every 20 anions, which in oxides usually puts it 0.2 to 0.7 eV under the highest, and with nitrogen can put it further. Its conduction edge passes over up to as many empty levels that are spread over fewer than ten atoms.", "run_times": ["r²SCAN and HSE06 on the channel's crystal (8 atoms): 8 s on 16 vCPUs (Intel Xeon).", "melt, quench and vibrations of the glass with PET-MAD, 6 runs (98 atoms): 1,728 to 2,597 s each on 4 vCPUs (AMD EPYC).", "r²SCAN relaxation of the glass in the DFT code, 6 runs (98 atoms): 330 to 1,029 s each on 16 vCPUs (AMD EPYC, Intel Xeon).", "levels of the glass in the DFT code, once with HSE06 and twice with dielectric-dependent PBE0, 6 runs (98 atoms): 235 to 674 s each on 16 vCPUs (AMD EPYC, Intel Xeon).", "melt and quench of the insulator on the channel with PET-MAD, 10 runs (278 atoms): 995 to 1,863 s each on 16 vCPUs (AMD EPYC).", "r²SCAN relaxation of the stack in the DFT code, 10 runs (374 atoms): 281 to 1,014 s each on 16 vCPUs (AMD EPYC, Intel Xeon)."]}